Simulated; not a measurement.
{"formula": "C28H24N2O4S2", "space_group": "P-1", "property": "electric field gradients and quadrupole couplings", "method": {"name": "r²SCAN+rVV10", "program": "dft", "known_error": "In our tests on 74 crystals, 83 quadrupole couplings of various elements lay typically 10% from the measured ones, and within 25% four times in five, though small ones can be far off."}, "notes": ["The gradients are for atoms at rest. Vzz is the tensor's principal value of largest size. A coupling is the size of eQVzz/h, for the isotope's tabulated quadrupole moment Q (Stone, IAEA, INDC(NDS)-0833, 2021). A site's number counts its element's sites in the structure's order.", "Our tests had no ²H, and no ¹⁴N in a molecule. Where water or a CH₃, NH₃ or NH₄ group turns, a measured coupling is an average, and can be far smaller.", "The remaining notes are on the crystal's structure and ground state.", "In a crystal of molecules, the gap in r²SCAN+rVV10 was typically 35 to 45% narrower than by G₀W₀ in our tests."], "structure": {"cell": {"a": 7.917, "b": 8.645, "c": 9.167, "alpha": 80.44, "beta": 85.74, "gamma": 73.26}, "sites": [["C", "2i", 0.0133, 0.427, 0.0197], ["C", "2i", 0.0441, 0.2589, 0.0722], ["C", "2i", 0.0639, 0.9719, 0.8211], ["C", "2i", 0.0978, 0.8085, 0.8841], ["C", "2i", 0.1085, 0.9306, 0.1962], ["C", "2i", 0.2174, 0.1565, 0.0856], ["C", "2i", 0.1944, 0.2128, 0.4612], ["C", "2i", 0.2153, 0.4947, 0.4801], ["C", "2i", 0.249, 0.9943, 0.1474], ["C", "2i", 0.2528, 0.3286, 0.5367], ["C", "2i", 0.2688, 0.602, 0.5513], ["C", "2i", 0.3481, 0.2708, 0.6668], ["C", "2i", 0.3614, 0.5412, 0.6811], ["C", "2i", 0.4015, 0.3757, 0.7397], ["H", "2i", 0.1332, 0.8025, 0.2428], ["H", "2i", 0.096, 0.165, 0.5296], ["H", "2i", 0.1736, 0.0225, 0.7902], ["H", "2i", 0.1369, 0.272, 0.3549], ["H", "2i", 0.1442, 0.5395, 0.3779], ["H", "2i", 0.242, 0.7306, 0.5065], ["H", "2i", 0.2832, 0.6087, 0.9899], ["H", "2i", 0.3251, 0.2092, 0.0516], ["H", "2i", 0.3055, 0.1081, 0.4432], ["H", "2i", 0.3833, 0.9178, 0.1576], ["H", "2i", 0.3823, 0.1409, 0.7086], ["H", "2i", 0.4752, 0.332, 0.8405], ["O", "2i", 0.4151, 0.8243, 0.685], ["O", "2i", 0.4167, 0.4183, 0.144], ["N", "2i", 0.2725, 0.7117, 0.9139], ["S", "2i", 0.4237, 0.6726, 0.7796]], "relaxed_in": "r²SCAN+rVV10", "starting_structure": "a measured one from the Crystallography Open Database"}, "values": {"sites": {"C1": {"Vzz_1e21_V_per_m2": -2.18, "asymmetry": 0.04}, "C2": {"Vzz_1e21_V_per_m2": -1.64, "asymmetry": 0.79}, "C3": {"Vzz_1e21_V_per_m2": 2.7, "asymmetry": 0.23}, "C4": {"Vzz_1e21_V_per_m2": -2.74, "asymmetry": 0.16}, "C5": {"Vzz_1e21_V_per_m2": 2.9, "asymmetry": 0.18}, "C6": {"Vzz_1e21_V_per_m2": 2.9, "asymmetry": 0.31}, "C7": {"Vzz_1e21_V_per_m2": 0.88, "asymmetry": 0.53}, "C8": {"Vzz_1e21_V_per_m2": 2.66, "asymmetry": 0.12}, "C9": {"Vzz_1e21_V_per_m2": 2.78, "asymmetry": 0.15}, "C10": {"Vzz_1e21_V_per_m2": 3.57, "asymmetry": 0.14}, "C11": {"Vzz_1e21_V_per_m2": 3.07, "asymmetry": 0.18}, "C12": {"Vzz_1e21_V_per_m2": 2.7, "asymmetry": 0.12}, "C13": {"Vzz_1e21_V_per_m2": -2.09, "asymmetry": 0.24}, "C14": {"Vzz_1e21_V_per_m2": 2.93, "asymmetry": 0.21}, "H1": {"Vzz_1e21_V_per_m2": 2.9, "asymmetry": 0.06, "isotope": "2H", "quadrupole_coupling_size_MHz": 0.2, "highest_NQR_line_MHz": 0.153}, "H2": {"Vzz_1e21_V_per_m2": 2.8, "asymmetry": 0.03, "isotope": "2H", "quadrupole_coupling_size_MHz": 0.193, "highest_NQR_line_MHz": 0.147}, "H3": {"Vzz_1e21_V_per_m2": 2.93, "asymmetry": 0.07, "isotope": "2H", "quadrupole_coupling_size_MHz": 0.203, "highest_NQR_line_MHz": 0.156}, "H4": {"Vzz_1e21_V_per_m2": 2.82, "asymmetry": 0.04, "isotope": "2H", "quadrupole_coupling_size_MHz": 0.195, "highest_NQR_line_MHz": 0.148}, "H5": {"Vzz_1e21_V_per_m2": 2.87, "asymmetry": 0.08, "isotope": "2H", "quadrupole_coupling_size_MHz": 0.198, "highest_NQR_line_MHz": 0.152}, "H6": {"Vzz_1e21_V_per_m2": 2.85, "asymmetry": 0.06, "isotope": "2H", "quadrupole_coupling_size_MHz": 0.197, "highest_NQR_line_MHz": 0.151}, "H7": {"Vzz_1e21_V_per_m2": 3.21, "asymmetry": 0.2, "isotope": "2H", "quadrupole_coupling_size_MHz": 0.222, "highest_NQR_line_MHz": 0.177}, "H8": {"Vzz_1e21_V_per_m2": 2.9, "asymmetry": 0.07, "isotope": "2H", "quadrupole_coupling_size_MHz": 0.2, "highest_NQR_line_MHz": 0.154}, "H9": {"Vzz_1e21_V_per_m2": 2.79, "asymmetry": 0.04, "isotope": "2H", "quadrupole_coupling_size_MHz": 0.193, "highest_NQR_line_MHz": 0.147}, "H10": {"Vzz_1e21_V_per_m2": 2.99, "asymmetry": 0.06, "isotope": "2H", "quadrupole_coupling_size_MHz": 0.207, "highest_NQR_line_MHz": 0.158}, "H11": {"Vzz_1e21_V_per_m2": 2.82, "asymmetry": 0.07, "isotope": "2H", "quadrupole_coupling_size_MHz": 0.195, "highest_NQR_line_MHz": 0.15}, "H12": {"Vzz_1e21_V_per_m2": 2.83, "asymmetry": 0.07, "isotope": "2H", "quadrupole_coupling_size_MHz": 0.196, "highest_NQR_line_MHz": 0.15}, "O1": {"Vzz_1e21_V_per_m2": 11.5, "asymmetry": 0.18, "isotope": "17O", "quadrupole_coupling_size_MHz": 7.13, "highest_NQR_line_MHz": 2.12}, "O2": {"Vzz_1e21_V_per_m2": 12.1, "asymmetry": 0.17, "isotope": "17O", "quadrupole_coupling_size_MHz": 7.47, "highest_NQR_line_MHz": 2.23}, "N": {"Vzz_1e21_V_per_m2": -9.6, "asymmetry": 0.3, "Vzz_axis": "at 72° to the line to its nearest atom, an H", "isotope": "14N", "quadrupole_coupling_size_MHz": 4.74, "highest_NQR_line_MHz": 3.91}, "S": {"Vzz_1e21_V_per_m2": 4.67, "asymmetry": 0.2, "isotope": "33S", "quadrupole_coupling_size_MHz": 7.84, "highest_NQR_line_MHz": 3.95}}}, "ground_state": {"method": "r²SCAN+rVV10", "program": "dft", "energy_above_hull_meV_per_atom": 235, "magnetic_order": "none"}, "notes_on_the_results": {"notes": ["By Löwdin's projections, N's p orbital along the axis of Vzz holds 1.72 electrons, and the two across it 1.25 each on average. These counts move charge from anions to cations, so they compare only between sites with like neighbours, and to about 0.03 electron. In our tests such counts followed large changes of a gradient, but not always those of about 10%.", "The remaining notes are on the crystal's structure and ground state.", "Its volume ends 8% smaller than in the measured structure from which it began. The calculation leaves out thermal and zero-point expansion."]}, "run_times": {"this_property": ["r²SCAN+rVV10 single point with electric field gradients (60 atoms, 80 k-points): 29 s on 16 vCPUs (AMD EPYC).", "r²SCAN+rVV10 single point (60 atoms, 80 k-points): 41 s on 16 vCPUs (AMD EPYC).", "Together these used 19 vCPU-minutes."]}}